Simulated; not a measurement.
{"formula": "CaNi5Ge3", "space_group": "P4/mbm", "property": "Bader charges", "method": {"name": "r²SCAN, with Bader's analysis of the density", "program": "our DFT code", "known_error": "In our tests on over 100 crystals, our DFT code's and VASP's mean charges of an element differed by 0.01 e in the median, and by about 0.3 e at most, in perchlorates, where our DFT code's match a calculation with all the electrons."}, "notes": ["Sites are numbered by element in the order of the structure's list, and are given only where an element's atoms differ by 0.05 e or more.", "A Bader charge is not an oxidation state: in a salt it's usually smaller, and in an alloy it also counts how the atoms share the space.", "Our own script averages the atoms' charges, and gives any maximum of the density on a bond between two like atoms of a non-metal or metalloid to those atoms.", "Electrons between the atoms, as in an electride, count as an atom's unless the density has a maximum there."], "structure": {"cell": {"a": 8.046, "c": 7.77}, "sites": [["Ca", "4g", 0.2485, 0.7485, 0], ["Ni", "2b", 0, 0, 0.5], ["Ni", "2c", 0, 0.5, 0.5], ["Ni", "16l", 0.0253, 0.2462, 0.3234], ["Ge", "4e", 0, 0, 0.1651], ["Ge", "4f", 0, 0.5, 0.1712], ["Ge", "4h", 0.2261, 0.7261, 0.5]], "relaxed_in": "r²SCAN", "starting_structure": "a calculated one from the Materials Cloud three-dimensional crystals database, as copied in the data set Massive Atomic Diversity"}, "values": {"mean_charges_e": {"Ca": 1.41, "Ni": -0.15, "Ge": -0.21}, "charges_of_unlike_sites_e": {"Ni1": -0.01, "Ni2": -0.03, "Ni3": -0.19, "Ge1": -0.4, "Ge2": -0.39, "Ge3": 0.15}, "mean_basin_volumes_Å3": {"Ca": 13.1, "Ni": 12.2, "Ge": 17.2}}, "ground_state": {"method": "r²SCAN", "program": "our DFT code", "energy_above_hull_meV_per_atom": 0, "magnetic_order": "none"}, "run_times": {"this_property": ["Our DFT code, r²SCAN single point with Bader charges (36 atoms, 180 k-points): 89 s on 16 vCPUs (AMD EPYC)."]}}